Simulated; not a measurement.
{"reaction": "[CdH2]2 → 2 CdH2", "what": "Splitting the dimer of cadmium dihydride, in the gas", "about": "Each species is calculated as one uncharged molecule in vacuum, in its lowest form found, whatever its form in a real solid, liquid or vapour. Molecules are chosen to fill series, and some have never been made.", "series": ["Splitting the dimer of MH2, in the gas", "Splitting the dimer of CdZ2, in the gas"], "method": {"program": "The DFT code, in Gaussian basis sets, with all electrons and scalar relativity (X2C).", "structures": "Shapes, conformers and spins were searched with the learned potential OrbMol-v2. The lowest few of each spin were then relaxed in PBE0-D3(BJ), which also gave the harmonic vibrations. That used x2c-TZVPPall on C and H, and the energies' basis on other atoms.", "energies": "Single points on those structures, each with a search for lower electronic states, in x2c-TZVPPall (quadruple zeta from K on) with added diffuse functions, and with no counterpoise correction. Open shells are unrestricted, and so is a singlet where that lowers it. Each species has the spin that is lowest in ωB97M-V, which is the main method. ωB97M(2) is a double hybrid.", "CCSD(T)": "On restricted Hartree–Fock orbitals, in x2c-TZVPPall, plus MP2's change on going to x2c-QZVPPall with added diffuse functions. Hf to Hg instead have cc-pwCVTZ-PP and cc-pwCVQZ-PP, with core potentials. The valence is correlated, with any shells just under it, and the rest is frozen. It isn't extrapolated to a complete basis.", "thermal_terms": "An ideal gas at 1 bar, of rigid rotors with PBE0-D3(BJ)'s unscaled harmonic vibrations. The entropy of modes under about 100 cm⁻¹ is damped by Grimme's formula. Only one conformer counts, so entropies and free energies of floppy molecules are rough. All the methods share these terms, and the spin–orbit shift.", "charges_and_bond_orders": "Intrinsic charges and spin populations come from the DFT code's own form of intrinsic atomic orbitals, and bond orders are Wiberg–Mayer indices in similar orbitals.", "spin_orbit_coupling": "Its shift is that of self-consistent two-component PBE0, in a triple-zeta basis with spin–orbit core potentials on heavy atoms. A light degenerate radical has its first-order lowering instead, and a free F, Cl or Br atom has its hydride's shift plus that lowering (an atom's from the DFT code's built-in PBE atom)."}, "check_against_measurements": "This reaction counts as unchecked, as the check had too few cases like it. On 20 measured enthalpies of splitting dimers (halides of Li, Na, K, Al, Ga, In, Sn and Fe, and Al2Me6), ωB97M-V is off by a mean of 5 kJ/mol (3.1%), and passes the marks that were set beforehand.", "check_of_the_search": "Of 139 random reactions that were searched again, with 2.5 times the effort and other random starts, 0 of 263 species and 2 of 32 saddles came out over 4 kJ/mol lower. The largest fall in a barrier was 41 kJ/mol (13%). The reaction enthalpies moved by a mean of 0.1 kJ/mol (0.04%). That leaves out 1 whose repeat hadn't ended.", "products_less_reactants": {"enthalpy_at_298_K_kJ_per_mol": {"ωB97M-V": 26.2, "PBE0-D3(BJ)": 27.8, "r²SCAN-D4": 30.2, "ωB97M(2)": 26.6, "CCSD(T)": 23.3}, "agreement": "The 5 values agree on its sign. They span 7 kJ/mol, or 26% of ωB97M-V's.", "its_parts_kJ_per_mol": {"ωB97M-V electronic energy": 27.6, "spin–orbit shift": -0.1, "PBE0-D3(BJ) zero-point energy": -3.1, "heating to 298 K": 1.8}, "PBE0-D3(BJ)_entropy_at_298_K_J_per_mol_K": 99, "ωB97M-V_Gibbs_energy_at_1_bar_kJ_per_mol": {"298 K": -3, "500 K": -24, "700 K": -44}, "D3(BJ)_dispersion's_part_of_PBE0's_value_kJ_per_mol": 5.8}, "ceilings_on_the_rate": {"method": "A rough ceiling, as no path was searched: the equilibrium constant, times the rate at which the two products would rejoin if every collision of hard spheres 5 Å across did so, and at most kT/h. A barrier to rejoining, a change of spin or the need to line up makes the real rate lower, perhaps by powers of ten. It's the forward rate alone, in the high-pressure limit, so a small molecule at a reactor's pressure can be far slower, and a surface far faster. The rates aren't checked against measurements, and an error of 10 kJ/mol changes one 8-fold at 300 °C. The methods share their entropies, whose error can be tenfold too, and isn't in the spread.", "200 °C": {"log10_of_the_rate_per_s": {"ωB97M-V": 11.7, "PBE0-D3(BJ)": 11.5, "r²SCAN-D4": 11.3, "ωB97M(2)": 11.7, "CCSD(T)": 12.1}, "spread_across_methods_in_powers_of_ten": 0.8, "in_ωB97M-V": {"set_by": "the products' parting", "ΔH_kJ_per_mol": 25, "log10_of_the_prefactor_of_exp(−ΔH/RT)_per_s": 14.5}}, "300 °C": {"log10_of_the_rate_per_s": {"ωB97M-V": 12.2, "PBE0-D3(BJ)": 12.1, "r²SCAN-D4": 11.8, "ωB97M(2)": 12.2, "CCSD(T)": 12.5}, "spread_across_methods_in_powers_of_ten": 0.6, "in_ωB97M-V": {"set_by": "the products' parting", "ΔH_kJ_per_mol": 24, "log10_of_the_prefactor_of_exp(−ΔH/RT)_per_s": 14.4}}, "400 °C": {"log10_of_the_rate_per_s": {"ωB97M-V": 12.5, "PBE0-D3(BJ)": 12.4, "r²SCAN-D4": 12.2, "ωB97M(2)": 12.5, "CCSD(T)": 12.7}, "spread_across_methods_in_powers_of_ten": 0.5, "in_ωB97M-V": {"set_by": "the products' parting", "ΔH_kJ_per_mol": 23, "log10_of_the_prefactor_of_exp(−ΔH/RT)_per_s": 14.3}}}, "species": [{"species": "[CdH2]2", "name": "cadmium dihydride dimer", "formula": "H4Cd2", "spin": "singlet", "starts_relaxed": {"by the learned potential": 40, "by DFT, until clearly higher": 5}, "in_PBE0-D3(BJ)": {"bonds_to_the_centre": [{"ligand": "H", "count": 2, "distances_Å": {"Cd–H": 1.672}, "bond_order": 0.57, "relaxed_force_constant_N_per_m": 198, "ligand's_intrinsic_charge_e": -0.47}, {"ligand": "H", "count": 2, "distances_Å": {"Cd–H": 1.74}, "bond_order": 0.41, "relaxed_force_constant_N_per_m": 113, "ligand's_intrinsic_charge_e": -0.59}], "angles_degrees": {"H–Cd–H": [167]}, "distance_between_the_centres_Å": 3.009, "bond_order_between_the_centres": 0.0, "centre's_charge_e": {"intrinsic": 1.05, "Bader": 0.67}, "dipole_moment_D": 0.0, "highest_filled_level_eV": -7.7, "orbital_gap_eV": 6.03, "zero_point_energy_kJ_per_mol": 61.9, "entropy_at_298_K_J_per_mol_K": 320, "strongest_harmonic_infrared_bands_[cm⁻¹,km/mol]": [[369, 62], [563, 753], [623, 216], [1605, 464], [1838, 292]], "atoms_Å": "Cd 0.000 0.000 0.000; H 1.353 0.369 -0.911; H -0.577 1.901 1.218; Cd -1.945 1.150 1.987; H -3.299 0.778 2.896; H -1.368 -0.749 0.770"}}, {"species": "CdH2", "name": "cadmium dihydride", "formula": "H2Cd", "spin": "singlet", "starts_relaxed": {"by the learned potential": 8, "by DFT, until clearly higher": 3}, "in_PBE0-D3(BJ)": {"bonds_to_the_centre": [{"ligand": "H", "count": 2, "distances_Å": {"Cd–H": 1.678}, "bond_order": 0.51, "relaxed_force_constant_N_per_m": 196, "ligand's_intrinsic_charge_e": -0.5}], "angles_degrees": {"H–Cd–H": [180]}, "centre's_charge_e": {"intrinsic": 0.99, "Bader": 0.65}, "dipole_moment_D": 0.0, "highest_filled_level_eV": -7.82, "orbital_gap_eV": 6.98, "zero_point_energy_kJ_per_mol": 29.4, "entropy_at_298_K_J_per_mol_K": 209, "strongest_harmonic_infrared_bands_[cm⁻¹,km/mol]": [[632, 286], [1820, 372]], "atoms_Å": "Cd 0.000 0.000 0.000; H 1.564 -0.180 0.581; H -1.563 0.181 -0.581"}}], "notes_on_the_results": {"remarks": ["The lowest dimer found is a loose pair, with no bonded bridge."]}, "run_times": ["search over shapes, conformers and spins, with the learned potential OrbMol-v2, 2 runs (3 to 6 atoms): 13 to 34 s each on 4 vCPUs (AMD EPYC).", "PBE0-D3(BJ) relaxations and vibrations, in the DFT code, 2 runs (3 to 6 atoms): 37 to 459 s each on 4 vCPUs (AMD EPYC).", "single points in four functionals, with PBE0's charges and bond orders, in the DFT code, 2 runs (3 to 6 atoms): 25 to 62 s each on 4 vCPUs (AMD EPYC).", "PBE0 single points without and with spin–orbit coupling, in the DFT code, 2 runs (3 to 6 atoms): 6 to 7 s each on 4 vCPUs (AMD EPYC).", "CCSD(T) in a triple-zeta basis, and MP2 in a quadruple-zeta one, in the DFT code (6 atoms): 43 s on 8 vCPUs (AMD EPYC).", "CCSD(T) in a triple-zeta basis, and MP2 in a quadruple-zeta one, in the DFT code (3 atoms): 8 s on 4 vCPUs (AMD EPYC)."]}